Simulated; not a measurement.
{"formula": "CaYCuSe3", "space_group": "Cmcm", "property": "refractive index and optical absorption", "method": {"name": "r²SCAN by independent particles, moved to HSE06's gap, without excitons, local fields, phonons or spin–orbit coupling", "program": "dft", "known_error": "In our tests on 54 crystals with direct gaps over 1.2 eV, it missed the refractive index measured below the gap by 3% on average, while Abbe numbers were about a quarter too high, and absorption near the edge was often only half the measured."}, "notes": ["The onsets share the error of HSE06's gap. In our tests on 80 compounds of Cu or Ag, HSE06 missed the measured gap by 0.35 eV on average, and was usually too narrow.", "Coordinates of k are in the reciprocal axes of the conventional cell.", "The remaining notes are on the crystal's structure and ground state.", "r²SCAN puts Cu's and Ag's filled d levels too high, so such a compound's gap is typically 0.6 to 1.1 eV too narrow, and can close."], "caution": "Some of these results are doubtful; see the notes after them.", "values": {"refractive_index_at_long_wavelengths": 2.61, "electronic_permittivity": 6.79, "refractive_index_at_589_nm": 2.84, "refractive_index_at_589_nm_by_polarisation": {"along a": 2.86, "along b": 2.8, "along c": 2.84}, "birefringence_at_long_wavelengths": 0.052, "birefringence_at_589_nm": 0.059, "abbe_number": null, "onset_of_direct_absorption_at_1_per_μm_eV": 2.51, "onset_above_band_gap_eV": 0.68, "onset_of_direct_absorption_at_10_per_μm_eV": 3.52, "direct_absorption_at_589_nm_per_μm": 0, "efficiency_of_an_ideal_solar_cell_0.5_μm_thick_by_direct_absorption_percent": 10.5}, "structure": {"cell": {"a": 3.994, "b": 13.166, "c": 10.63}, "sites": [["Ca", "4c", 0, 0.2432, 0.25], ["Y", "4a", 0, 0, 0], ["Cu", "4c", 0, 0.5245, 0.25], ["Se", "4c", 0, 0.9126, 0.25], ["Se", "8f", 0, 0.3579, 0.5735]], "relaxed_in": "r²SCAN", "starting_structure": "a calculated one, made by putting other elements into a structure from the Materials Project or the Crystallography Open Database and relaxing it with the learned potential PET-OMat"}, "ground_state": {"method": "r²SCAN", "program": "dft", "energy_above_hull_meV_per_atom": 0, "magnetic_order": "none"}, "notes_on_the_results": {"notes": ["Every transition is moved up by 0.61 eV, which makes the least direct gap 2.13 eV, as in HSE06. The band gap in HSE06 is 1.83 eV, and without phonons nothing is absorbed between the two.", "The transition across r²SCAN's least direct gap, at the zone-boundary point k = (0, 1, 0), is forbidden or nearly so: its Kane energy 2|p|²/m is under 0.01 eV. The first transition at that point whose mean Kane energy is 1 eV or more lies 1.48 eV higher.", "Direct absorption that is under 1 per μm, but can still matter in a thick piece, begins at the least direct gap of 2.13 eV.", "Some polarisation reaches 1 per μm at 2.32 eV, and at 2.79 eV all of them do, a spread of 0.47 eV. By axis, it is first reached at 2.32 eV along a, 2.49 eV along b and 2.79 eV along c.", "Up to 9 eV, the mean ε₂, smoothed, has peaks of 11 at 4.0 eV, 8.1 at 6.0 eV and 8.2 at 7.2 eV.", "The mean index rises by 0.2240 from 656 to 486 nm, for an Abbe number of 8.2, which doesn't count, since the crystal absorbs at or near those wavelengths.", "Sunlight (AM1.5G) offers 18.8 mA/cm² above the band gap of 1.83 eV, of which a film 500 nm thick on a mirror, with no reflection at its front, absorbs 7.5 by direct transitions. With only the radiative loss of a perfect absorber with that gap, a film's efficiency would be 10.5%.", "Spin–orbit coupling, which is left out, narrows the band gap by 0.05 eV, and may move the onsets by as much. The absorption at 589 nm could then be much stronger."]}, "run_times": {"this_property": ["HSE06 single point with band energies (12 atoms, 81 k-points, bands at 4 k-points): 57 s on 16 vCPUs (AMD EPYC).", "r²SCAN single point with independent-particle optics, 2 runs (12 atoms, 80 k-points): 27 s (1 k-point for the optics, 41 empty bands) and 9.8 min (73 empty bands) on 4 vCPUs (AMD EPYC).", "Together these used 56 vCPU-minutes."]}}